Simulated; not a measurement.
{"material": "amorphous SiO₂/largely crystalline HfO₂ with an oxide layer of In, at 3.6×10¹⁴ cations/cm²", "family": "thinner and thicker dipole layers between amorphous silica and largely crystalline hafnia", "design": {"dopant": "In", "codopant": null, "share": 50, "cations": 4}, "added_cations_1e14_per_cm2": {"In": 3.63}, "method": "Learned potentials made this structure. NEP89 quenched the two films, and PET-MAD relaxed them, and then, with every mass set to 25 u, melted the middle of the stack at 5000 K, held it at 3200 K for 4.5 ps, cooled it to 1400 K in 9 ps and then to 100 K, and relaxed it. r²SCAN at 500 eV (PAW, Γ point, dipole correction) then relaxed it for up to 12 steps, towards 0.12 eV/Å. Atoms tagged 0 stayed where the potentials put them, and those tagged 2 moved as one body. The undoped stacks' and crystalline oxides' values were calculated beforehand in the DFT code, with the same PAW files. A threshold shift is the vacuum step of a blank, which is the same stack with a layer of HfO₂, less this stack's. The blank's layer has as many cations as this one. What HSE06 adds to the blank is taken from a blank with eight. No cell was tested for whether bonds still join the silica to the hafnia.", "check_against_measurements": "At this dose the method failed its check. With La, Al and Y, mean shifts from the blank were 0.165 V off, where predicting no shift gives 0.166, though the three came out in the measured order. From the stack with no layer, which wasn't the check's zero, they were 0.05 V off. The measured values were interpolated or scaled from other doses, and the other elements and quantities are unchecked at this one. No measured shift was compared for In.", "limits": "There is no silicon channel, gate metal or fixed charge, and the layer was put at the interface by hand. The potentials have no explicit long-range electrostatics. PET-MAD's energies favour large dipoles more than r²SCAN's do, so it probably exaggerates differences between layers. The slab's free faces can set its gap. The melt's height is fixed by an assumed volume for each oxide, which the added thickness mostly repeats.", "note": "This is one small glass. Its step scatters from glass to glass by 0.6 to 1.2 V, depending on the layer, so only the mean of many is a prediction. A state's shares are as the DFT code divides it among the atoms, and another division would give other shares.", "zero_of_the_shifts": "The blank only adds HfO₂ to HfO₂, which should shift nothing, yet its vacuum step lies 0.21 ± 0.05 V from that of the stack with no layer, for an unknown cause. So the zero of these shifts is unsure by about that much, and those from the blank were mostly more negative than the measured ones. This layer's mean shift is negative from the blank and positive from the stack with no layer, so the calculation doesn't show which way it moves a threshold.", "threshold_shift_of_all_cells_V": {"mean": -0.152, "standard_error": 0.062, "cells": 127, "mean_from_the_stack_with_no_layer": 0.06}, "r2SCAN": {"vacuum_step_hafnia_less_silica_eV": -1.317, "slab_gap_eV": 3.597, "highest_filled_state_shares": {"O": 0.95, "Si": 0.01, "Hf": 0.03, "In": 0.01}, "lowest_empty_state_shares": {"O": 0.59, "Si": 0.03, "Hf": 0.07, "In": 0.3}, "threshold_shift_V": 0.094, "largest_force_left_eV_per_angstrom": 0.302, "dopants": {"In": {"effective_coordination_number": 3.98, "oxygen_bond_angstrom": 2.068, "share_of_its_oxygens_on_Si": 0.38, "share_of_its_oxygens_on_Hf": 0.69}}, "Si_O_Si_bridges": 44, "oxygens_on_one_Si": 8, "O_O_bonds": 0}, "structure_from_the_learned_potentials": {"cell_angstrom": [10.5, 10.5, 28.0], "elements": "O O Si O Si O Si O O O O Si O Si O O Si O O O O O O Si O O O O Si O O O Si Si Si O O Si O O Si O Si O O Si Si O O Si O Si Si O Si Si O O O O O O O O O O O Si O O Si Si Hf O O Hf O Hf Hf O O O O O O Hf O Hf O O O O O Hf Hf O Hf Hf O O Hf Hf O O Hf Hf Hf O O Hf O Hf O O O O O O Hf Hf O O O Hf O Hf O O O O O O O O O O O O Hf O O O Hf Hf O O O O In In O O In In", "tags": "1110001100010010101011111100111101111010010011000101000010111001101101012222221122122222112122221221112112112121112222121212112111211111211211211111111111", "positions_angstrom": [[3.679, 10.482, 10.317], [3.597, 5.264, 10.181], [1.09, 7.417, 11.587], [10.055, 2.446, 9.11], [4.059, 4.326, 6.16], [10.076, 6.903, 7.951], [3.834, 5.99, 11.579], [8.898, 3.375, 13.616], [9.13, 8.247, 6.073], [6.52, 6.773, 7.914], [8.006, 0.011, 6.005], [5.15, 9.814, 10.521], [5.602, 4.932, 6.094], [1.937, 6.441, 5.852], [1.139, 7.508, 9.942], [5.473, 0.71, 6.742], [5.476, 5.783, 13.869], [7.048, 4.171, 8.146], [6.867, 6.215, 12.999], [9.766, 10.467, 7.858], [8.746, 0.476, 10.323], [5.304, 8.521, 9.558], [5.652, 9.389, 11.961], [2.904, 1.222, 9.636], [3.34, 2.782, 9.914], [7.489, 9.144, 14.571], [3.003, 5.303, 5.314], [2.064, 6.485, 7.477], [8.733, 1.757, 13.398], [7.514, 2.764, 10.408], [1.341, 4.362, 9.191], [4.313, 5.137, 12.917], [3.913, 1.186, 6.586], [6.66, 6.524, 11.365], [7.674, 4.172, 9.69], [4.636, 8.972, 18.75], [2.534, 6.796, 12.055], [9.46, 9.825, 6.368], [6.756, 5.128, 10.595], [7.665, 1.368, 8.199], [1.809, 9.397, 6.109], [7.539, 7.529, 10.372], [6.841, 5.403, 7.091], [6.835, 9.361, 8.118], [10.478, 6.404, 12.189], [0.071, 3.707, 9.955], [6.793, 7.977, 8.973], [0.389, 10.054, 5.584], [3.007, 0.001, 5.877], [1.774, 9.844, 13.395], [3.948, 2.685, 5.868], [2.972, 4.192, 9.157], [1.074, 7.456, 8.312], [0.328, 6.162, 5.547], [9.141, 1.09, 8.874], [9.542, 6.713, 6.425], [1.073, 9.853, 14.885], [3.537, 4.511, 7.64], [1.398, 1.023, 10.284], [3.2, 9.089, 13.631], [9.241, 4.656, 9.894], [3.166, 1.264, 8.032], [1.465, 8.93, 7.672], [0.593, 3.16, 11.432], [5.106, 6.935, 11.392], [2.218, 7.992, 5.347], [10.007, 1.144, 12.58], [7.397, 1.235, 10.89], [8.254, 5.712, 6.312], [0.976, 8.888, 12.306], [6.946, 0.243, 7.248], [0.856, 1.545, 11.759], [9.952, 8.796, 22.249], [2.948, 2.298, 20.68], [8.197, 4.702, 22.676], [8.201, 0.888, 21.16], [9.946, 2.3, 20.677], [4.699, 0.888, 21.164], [4.972, 5.221, 17.122], [8.257, 1.209, 19.182], [2.949, 7.546, 20.664], [1.2, 9.94, 22.681], [9.011, 8.236, 16.556], [8.203, 9.944, 22.682], [9.95, 5.019, 20.861], [6.451, 8.797, 22.253], [6.449, 10.273, 20.871], [1.202, 6.134, 21.144], [6.36, 9.008, 16.816], [0.273, 4.157, 15.696], [4.697, 9.944, 22.686], [3.276, 6.432, 16.873], [9.955, 7.546, 20.661], [2.951, 3.552, 22.262], [6.45, 3.555, 22.257], [8.198, 2.258, 22.633], [2.774, 2.363, 18.522], [9.948, 3.552, 22.259], [9.952, 10.273, 20.865], [5.109, 7.277, 14.522], [4.738, 10.404, 17.124], [7.533, 7.354, 15.515], [4.701, 2.256, 22.637], [6.6, 0.987, 17.034], [6.422, 7.881, 18.598], [1.2, 0.887, 21.159], [9.955, 2.058, 18.517], [1.032, 8.769, 18.244], [1.2, 7.498, 22.619], [9.574, 7.951, 18.591], [1.2, 4.696, 22.677], [1.557, 5.068, 17.029], [2.827, 1.037, 17.032], [6.523, 6.533, 17.046], [6.45, 5.02, 20.856], [8.203, 7.504, 22.615], [6.445, 2.299, 20.677], [2.952, 5.016, 20.863], [2.975, 7.727, 18.48], [8.201, 6.137, 21.142], [3.247, 3.927, 17.274], [4.702, 4.701, 22.678], [8.446, 3.118, 17.563], [2.95, 8.795, 22.252], [4.691, 1.359, 18.863], [8.059, 10.262, 16.28], [1.196, 2.253, 22.634], [4.685, 6.399, 18.978], [8.25, 6.524, 19.035], [9.921, 0.516, 17.113], [6.452, 7.549, 20.663], [3.08, 8.981, 16.732], [0.954, 3.453, 18.261], [6.094, 0.613, 10.209], [1.229, 1.03, 19.032], [8.651, 5.782, 15.091], [4.704, 7.503, 22.615], [8.076, 9.132, 18.809], [6.643, 2.255, 18.552], [2.95, 10.271, 20.868], [5.67, 4.848, 15.167], [4.778, 0.255, 15.241], [4.7, 6.135, 21.142], [1.32, 10.212, 16.841], [1.387, 6.366, 15.248], [1.953, 0.861, 12.782], [1.328, 6.234, 18.733], [7.434, 1.283, 12.512], [8.703, 3.692, 15.648], [2.984, 7.615, 15.054], [8.511, 1.223, 14.921], [5.818, 3.952, 18.248], [10.441, 5.49, 14.002], [5.427, 9.509, 13.876]]}, "structure_after_r2SCAN": {"cell_angstrom": [10.5, 10.5, 28.0], "elements": "O O Si O Si O Si O O O O Si O Si O O Si O O O O O O Si O O O O Si O O O Si Si Si O O Si O O Si O Si O O Si Si O O Si O Si Si O Si Si O O O O O O O O O O O Si O O Si Si Hf O O Hf O Hf Hf O O O O O O Hf O Hf O O O O O Hf Hf O Hf Hf O O Hf Hf O O Hf Hf Hf O O Hf O Hf O O O O O O Hf Hf O O O Hf O Hf O O O O O O O O O O O O Hf O O O Hf Hf O O O O In In O O In In", "tags": "1110001100010010101011111100111101111010010011000101000010111001101101012222221122122222112122221221112112112121112222121212112111211111211211211111111111", "positions_angstrom": [[3.682, 10.51, 10.348], [3.458, 5.287, 10.234], [1.217, 7.667, 11.548], [10.055, 2.446, 9.11], [4.059, 4.326, 6.16], [10.076, 6.903, 7.951], [3.835, 6.046, 11.585], [8.739, 3.456, 13.449], [9.13, 8.247, 6.073], [6.52, 6.773, 7.914], [8.006, 0.011, 6.005], [5.151, 9.813, 10.503], [5.602, 4.932, 6.094], [1.937, 6.441, 5.852], [1.226, 7.595, 9.916], [5.473, 0.71, 6.742], [5.607, 5.804, 13.804], [7.048, 4.171, 8.146], [6.941, 6.238, 12.885], [9.766, 10.467, 7.858], [8.722, 0.437, 10.297], [5.284, 8.545, 9.511], [5.739, 9.298, 11.894], [2.925, 1.249, 9.634], [3.366, 2.81, 9.898], [7.712, 9.402, 14.376], [3.003, 5.303, 5.314], [2.064, 6.485, 7.477], [8.764, 1.851, 13.323], [7.572, 2.765, 10.418], [1.33, 4.35, 9.05], [4.345, 5.228, 12.932], [3.913, 1.186, 6.586], [6.679, 6.517, 11.29], [7.689, 4.169, 9.668], [4.93, 9.218, 18.563], [2.61, 6.963, 12.087], [9.46, 9.825, 6.368], [6.748, 5.111, 10.544], [7.665, 1.368, 8.199], [1.809, 9.397, 6.109], [7.567, 7.536, 10.335], [6.841, 5.403, 7.091], [6.835, 9.361, 8.118], [10.515, 6.782, 12.15], [0.077, 3.756, 9.876], [6.793, 7.977, 8.973], [0.389, 10.054, 5.584], [3.007, 0.001, 5.877], [1.999, 10.114, 13.304], [3.948, 2.685, 5.868], [2.958, 4.21, 9.147], [1.074, 7.456, 8.312], [0.328, 6.162, 5.547], [9.141, 1.09, 8.874], [9.542, 6.713, 6.425], [1.284, 10.083, 14.778], [3.537, 4.511, 7.64], [1.413, 1.094, 10.259], [3.465, 9.46, 13.511], [9.243, 4.69, 9.827], [3.166, 1.264, 8.032], [1.465, 8.93, 7.672], [0.662, 3.314, 11.352], [5.128, 6.913, 11.268], [2.218, 7.992, 5.347], [10.014, 1.301, 12.433], [7.402, 1.231, 10.85], [8.254, 5.712, 6.312], [1.216, 9.17, 12.192], [6.946, 0.243, 7.248], [0.9, 1.715, 11.701], [10.252, 9.061, 22.021], [3.248, 2.564, 20.452], [8.497, 4.968, 22.448], [8.5, 1.153, 20.933], [10.246, 2.566, 20.449], [4.999, 1.153, 20.936], [5.201, 5.437, 16.946], [8.557, 1.478, 18.964], [3.248, 7.811, 20.436], [1.5, 10.205, 22.453], [9.215, 8.392, 16.318], [8.503, 10.21, 22.454], [10.25, 5.284, 20.633], [6.75, 9.062, 22.025], [6.748, 10.538, 20.644], [1.501, 6.399, 20.916], [6.56, 9.164, 16.565], [0.411, 4.549, 15.521], [4.996, 10.209, 22.458], [3.538, 6.684, 16.711], [10.255, 7.812, 20.433], [3.25, 3.817, 22.034], [6.749, 3.82, 22.029], [8.498, 2.524, 22.405], [3.076, 2.644, 18.294], [10.248, 3.818, 22.031], [10.251, 10.538, 20.637], [5.331, 7.292, 14.487], [5.001, 10.674, 16.951], [7.577, 7.612, 15.259], [5.001, 2.522, 22.409], [6.882, 1.131, 16.927], [6.696, 8.09, 18.375], [1.5, 1.152, 20.931], [10.223, 2.34, 18.281], [1.316, 9.022, 18.073], [1.5, 7.763, 22.392], [9.853, 8.189, 18.328], [1.5, 4.962, 22.449], [1.792, 5.354, 16.859], [3.117, 1.317, 16.824], [6.792, 6.692, 16.884], [6.75, 5.285, 20.628], [8.502, 7.769, 22.387], [6.745, 2.564, 20.449], [3.252, 5.282, 20.635], [3.267, 7.991, 18.291], [8.5, 6.402, 20.914], [3.458, 4.186, 17.008], [5.001, 4.966, 22.45], [8.654, 3.387, 17.341], [3.249, 9.06, 22.024], [4.956, 1.571, 18.668], [8.345, 10.396, 16.201], [1.495, 2.519, 22.406], [4.971, 6.652, 18.777], [8.537, 6.791, 18.817], [10.204, 0.752, 16.95], [6.752, 7.815, 20.435], [3.37, 9.258, 16.562], [1.225, 3.724, 18.045], [6.058, 0.654, 10.216], [1.517, 1.309, 18.791], [8.747, 6.068, 14.838], [5.003, 7.768, 22.387], [8.356, 9.407, 18.486], [6.925, 2.511, 18.337], [3.25, 10.536, 20.64], [5.934, 4.853, 15.06], [5.045, 0.672, 15.085], [5.0, 6.401, 20.914], [1.606, 10.495, 16.709], [1.625, 6.798, 15.199], [2.028, 1.168, 12.751], [1.593, 6.495, 18.564], [7.427, 1.237, 12.497], [8.832, 4.03, 15.414], [3.319, 7.929, 14.872], [8.719, 1.326, 14.836], [5.886, 4.12, 18.127], [10.65, 6.05, 14.014], [5.875, 10.209, 13.618]]}, "run_times": ["melt and quench of 2 cells with the learned potential PET-MAD, 64 runs (154 atoms): 1,990 to 5,156 s each on 4 vCPUs (AMD EPYC, Intel Xeon).", "r²SCAN relaxation, 127 runs (154 atoms): 94 to 569 s each on 16 vCPUs (AMD EPYC, Intel Xeon).", "HSE06 single point, 4 runs (154 atoms): 332 to 412 s each on 16 vCPUs (AMD EPYC)."]}